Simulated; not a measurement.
{"formula": "MgNiCo3O8", "space_group": "R-3m", "property": "electric field gradients and quadrupole couplings", "method": {"name": "r²SCAN+U (U = 2.4 eV on Ni and 2.3 eV on Co)", "program": "our DFT code", "known_error": "In our tests on 74 crystals, none a known magnet or with a U, 83 quadrupole couplings lay typically 10% from the measured ones, but small ones can be far off, and in four salts with nearly degenerate d orbitals Fe's Mössbauer splittings were mostly 1.6 to 3 times too large."}, "notes": ["The gradients are for atoms at rest. Vzz is the tensor's principal value of largest size. A coupling is the size of eQVzz/h, for the isotope's tabulated quadrupole moment Q (Stone, IAEA, INDC(NDS)-0833, 2021). A site's number counts its element's sites in the structure's order.", "The gradient at Ni is less sure than the known error says. In our repeats of gradients over 0.3 × 10²¹ V/m² that passed our other checks, our DFT code's and VASP's sizes differed by over a quarter at 17 of 48 sites of Ni and 12 of 44 of Ir, against 4% of all others.", "The gradients are those of the magnetic state, whose order, uneven filling of the orbitals or slight distortion can give a site a gradient or an asymmetry that the structure's symmetry forbids. Where it makes a site's atoms differ, the largest is given. An NQR line leaves out the hyperfine field of that order, which would split it.", "The remaining notes are on the crystal's structure and ground state.", "In our tests on oxides, the gap in r²SCAN with a U missed measured ones by 0.5 eV on average, and was about as often too wide as too narrow.", "r²SCAN+U can choose the wrong magnetic order, or give one to a crystal that really has none."], "caution": "The crystal's structure or ground state is in some doubt; see the notes after the results.", "values": {"sites": {"Mg": {"Vzz_1e21_V_per_m2": 0.75, "asymmetry": 0.0, "isotope": "25Mg", "quadrupole_coupling_size_MHz": 3.59, "highest_NQR_line_MHz": 1.08}, "Ni": {"Vzz_1e21_V_per_m2": -1.24, "asymmetry": 0.0, "isotope": "61Ni", "quadrupole_coupling_size_MHz": 4.85, "highest_NQR_line_MHz": 2.43}, "Co": {"Vzz_1e21_V_per_m2": -13.5, "asymmetry": 0.71, "Vzz_axis": "at 68° to its shortest bond (to O)", "isotope": "59Co", "quadrupole_coupling_size_MHz": 137, "highest_NQR_line_MHz": 27.9}, "O1": {"Vzz_1e21_V_per_m2": -3.71, "asymmetry": 0.0, "isotope": "17O", "quadrupole_coupling_size_MHz": 2.29, "highest_NQR_line_MHz": 0.688}, "O2": {"Vzz_1e21_V_per_m2": -6.05, "asymmetry": 0.62, "isotope": "17O", "quadrupole_coupling_size_MHz": 3.75, "highest_NQR_line_MHz": 1.06}}}, "structure": {"cell": {"a": 5.721, "c": 14.295}, "sites": [["Mg", "3a", 0, 0, 0], ["Ni", "3b", 0, 0, 0.5], ["Co", "9e", 0.5, 0, 0], ["O", "6c", 0, 0, 0.2665], ["O", "18h", 0.1535, 0.8465, 0.5978]], "relaxed_in": "r²SCAN+U (U = 2.4 eV on Ni and 2.3 eV on Co)", "starting_structure": "a calculated one from the Materials Project"}, "ground_state": {"method": "r²SCAN+U", "program": "our DFT code", "energy_above_hull_meV_per_atom": 111, "magnetic_order": "ferrimagnetic"}, "notes_on_the_results": {"notes": ["By Löwdin's projections, Co's d orbitals hold 7.07 electrons, and dxy + dx²−y² − (dxz + dyz)/2 − dz² is −0.41, with z along the axis of Vzz. These counts move charge from anions to cations, so they compare only between sites with like neighbours, and to about 0.03 electron. A positive imbalance makes Vzz more positive, but uneven p orbitals, which aren't counted, often outweigh it.", "The remaining notes are on the crystal's structure and ground state.", "Another structure of this formula, one from the Materials Project in space group R3m, lies 31 meV per atom below the crystal.", "The electrons with a U may settle in several states, and this is the lowest that a search found in this cell."]}, "run_times": {"this_property": ["Our DFT code, r²SCAN+U single point with electric field gradients (13 atoms, 400 k-points, spin-polarised): 64 s on 4 vCPUs (AMD EPYC).", "Our DFT code, r²SCAN+U single point (13 atoms, 400 k-points, spin-polarised): 58 s on 4 vCPUs (AMD EPYC).", "Together these used 8.1 vCPU-minutes."]}}